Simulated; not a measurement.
{"material": "amorphous Si₅₁B₂₅Zr₂₄ oxynitride with 24% N", "nominal_atomic_percent": {"B": 9.35, "N": 15.03, "O": 47.58, "Si": 19.07, "Zr": 8.97}, "how_its_cells_were_made": "The learned potential PET-MAD-S 1.6 cooled 6 melts of about 98 atoms (starting temperature 4100 to 4400 K) at 110 to 120 K/ps, with its pressure corrected to DFT's, to 45% of their starting temperature, and then to 300 K in a few ps. VASP, in r²SCAN+rVV10 without spin, then relaxed each glass's atoms and volume at 0 K. Springs kept the hot anions from pairing. So fast a quench leaves more disorder than a real glass has, and the composition may really crystallise or unmix.", "caution": "Some of these results are doubtful; see the notes after them.", "cell": "Number 6 of 6. One cell's values scatter about the glass's.", "atoms_in_the_cell": {"B": 9, "N": 15, "O": 47, "Si": 19, "Zr": 9}, "structure": {"method": "A learned potential's quench, last relaxed in r²SCAN+rVV10 by our DFT code.", "cubic_cell_side_angstrom": 10.946, "positions_angstrom": {"B": [[8.91, 8.41, 3.13], [7.13, 0.57, 6.8], [9.27, 3.58, 5.0], [6.02, 6.87, 8.49], [4.76, 6.22, 10.33], [5.94, 6.04, 4.18], [8.74, 1.74, 8.32], [5.14, 1.97, 5.92], [8.56, 4.35, 2.07]], "N": [[3.03, 9.1, 9.22], [10.93, 5.98, 2.95], [8.89, 7.49, 4.29], [9.88, 4.9, 5.25], [7.01, 7.68, 8.09], [6.05, 10.01, 9.7], [6.17, 8.91, 5.11], [1.51, 3.57, 3.84], [3.26, 3.58, 10.53], [8.86, 3.49, 1.17], [5.95, 0.8, 5.98], [3.49, 6.67, 10.89], [7.12, 10.08, 7.14], [4.98, 6.18, 8.91], [6.65, 5.95, 5.4]], "O": [[5.62, 5.84, 0.41], [7.73, 9.06, 2.81], [7.9, 1.56, 7.25], [8.43, 2.75, 9.18], [9.83, 5.37, 7.79], [3.48, 7.52, 6.84], [3.79, 1.96, 5.94], [5.89, 3.44, 9.59], [2.24, 5.57, 1.96], [3.23, 4.87, 5.49], [4.01, 3.62, 2.07], [4.11, 1.56, 8.72], [5.56, 3.28, 5.62], [10.62, 1.84, 10.82], [8.72, 9.42, 9.2], [0.74, 1.01, 3.33], [10.03, 8.58, 2.38], [0.84, 6.53, 6.37], [0.3, 10.33, 9.9], [2.28, 1.57, 1.26], [7.94, 3.44, 5.13], [1.12, 1.67, 5.83], [5.17, 9.65, 2.73], [5.91, 7.1, 3.21], [10.59, 4.46, 10.13], [0.85, 8.41, 4.54], [3.73, 9.33, 0.62], [7.1, 4.34, 7.48], [1.38, 9.02, 7.16], [1.11, 4.1, 7.04], [1.42, 1.52, 8.86], [4.67, 1.4, 0.45], [5.15, 5.03, 3.66], [9.86, 1.0, 8.43], [8.07, 5.2, 9.72], [10.1, 7.03, 9.8], [4.11, 9.96, 6.89], [2.42, 10.14, 2.65], [0.64, 3.88, 1.26], [1.38, 8.04, 0.5], [9.96, 2.52, 4.55], [3.29, 7.74, 2.66], [1.78, 5.9, 8.93], [3.7, 3.85, 7.95], [3.43, 1.47, 3.55], [8.33, 5.2, 3.03], [9.95, 8.37, 6.8]], "Si": [[6.28, 8.72, 3.45], [0.48, 8.14, 6.06], [10.91, 5.15, 6.6], [10.29, 3.32, 0.38], [5.59, 10.07, 6.21], [2.81, 8.23, 10.64], [9.61, 5.57, 9.37], [3.03, 8.88, 7.56], [7.31, 3.93, 9.03], [3.6, 2.51, 0.92], [0.61, 2.22, 4.41], [3.7, 9.24, 2.24], [2.22, 0.84, 2.71], [0.11, 0.94, 9.56], [4.33, 3.09, 9.26], [7.17, 9.34, 8.71], [9.55, 5.97, 3.94], [6.82, 4.33, 5.91], [1.04, 4.67, 2.68]], "Zr": [[3.7, 3.44, 4.2], [0.91, 7.83, 2.55], [4.39, 10.82, 10.0], [7.75, 7.88, 6.05], [10.49, 8.79, 8.92], [2.25, 2.34, 7.28], [2.97, 5.67, 7.26], [4.33, 5.93, 1.93], [1.9, 5.14, 10.67]]}}, "density": {"method": "The volume that VASP's r²SCAN+rVV10 gave after the learned potential's quench.", "known_error": "It was 4% from the measured density (root mean square) in 45 oxide glasses and dense films.", "g_per_cm3": 3.06}, "thermal_conductivity": {"method": "Calculated by the harmonic theory of Allen and Feldman, in r²SCAN+rVV10 without spin, by our plane-wave PAW DFT code. That relaxed the cell's atoms again at its volume, to 0.003 eV/Å, and found its force constants by perturbation theory, at 500 eV and Γ. They were interpolated to 4×4×4 wavevectors, with the long-ranged forces of the Born charges. A mode's diffusivity sums its couplings to the others by the heat flux, and we gave that sum's delta function a Gaussian's standard deviation of 1.5 meV, which is four spacings of the lower half of the modes. The modes have Bose–Einstein statistics, and the structure is frozen at every temperature. Anharmonicity, the long free paths of sound waves, any electrons' heat and a film's interfaces are left out.", "known_error": "It usually reads low, and it failed its check on films. For about 55 bulk oxide glasses at room temperature, it gave a median 0.8 of the measured value, and 0.65 to 1.1 for eight in ten. About a quarter of those were measured as diffusivities, which we multiplied by our own heat capacities. For 19 oxide and nitride films the median was 0.8 too, but that range was 0.5 to 1.6, and it predicted the changes between one laboratory's films no better than assuming none. In–Zn and In–Ga–Zn oxides read 0.45 to 0.75, and no oxide of Hf or Zr could be checked. Other temperatures are nearly unchecked, and the cold values can be much lower still, as Si₃N₄'s was at 100 K.", "at_300_k_w_per_m_k": 0.715, "along_x_y_and_z_at_300_k_w_per_m_k": [0.726, 0.673, 0.745], "by_temperature_w_per_m_k": {"100 K": 0.345, "150 K": 0.486, "200 K": 0.586, "250 K": 0.659, "300 K": 0.715, "400 K": 0.79, "500 K": 0.837, "600 K": 0.868}}, "dielectric_response": {"method": "Perturbation theory in r²SCAN+rVV10 by our DFT code, on a shifted 2×2×2 mesh, with the ions' part from the harmonic modes at Γ. One soft mode can dominate that part in a cell.", "known_error": "These weren't themselves checked against measurements. In 356 oxide cells both constants were a median 2% above those of a method in VASP, whose static constant erred by about 25% against measured oxides. That one was 1.6 to 1.8 times too high for five of nine films with much La or Zr, and only 0.4 to 0.6 of the four highest measured constants, those of Nb₂O₅, SrTa₂O₆, LaLuO₃ and a bismuth borate.", "electronic_dielectric_constant": 3.11, "static_dielectric_constant": 7.73, "mean_born_charges_e": {"B": 2.09, "N": -2.2, "O": -1.92, "Si": 3.37, "Zr": 4.5}}, "notes_on_the_results": {"caution": ["In this cell, as last relaxed in r²SCAN+rVV10 by our DFT code, boron has only two neighbours within 2 Å at 2 of 9 sites. The learned potential's fast quench often leaves such atoms, which a real glass needn't have. In r²SCAN+rVV10, cells with them typically have a harmonic mode at 1,800 to 2,100 cm⁻¹, which cells without them lack."]}, "run_times": ["r²SCAN+rVV10 relaxation, perturbation theory with a field and Allen–Feldman sums in our DFT code (99 atoms): 431 s on 16 vCPUs (AMD EPYC)."]}